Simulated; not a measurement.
{"formula": "Ba2MnSe4", "space_group": "Pnma", "property": "relaxed structure and formation energy", "method": {"name": "r²SCAN+rVV10", "program": "dft"}, "notes": ["A learned potential took the relaxation's first steps, and DFT finished it. No distortion of lower symmetry was looked for, except any that an order of spins or orbitals brings, so the crystal may be unstable against one.", "The hull is built from a list of measured and predicted phases of these elements, in the same method. Most of those were relaxed by a learned potential and then loosely by DFT, which in a few left the potential's cell as it was.", "In our tests the cohesive energies of 22 transition metals missed by 0.4 eV per atom on average, and a compound carries its elements' errors in proportion.", "The states at the Fermi level are averaged over about 0.1 eV.", "A label such as Ba1 counts that element's sites, in the structure's order.", "The formation energy is relative to bcc Ba, antiferromagnetic δ-Mn (lower in r²SCAN+rVV10 than its usual form) and trigonal Se.", "Our list of phases has no other structure of this formula, so none was compared.", "Without a U, r²SCAN+rVV10 can turn an insulating sulfide or selenide with moments into a metal, as r²SCAN did GaV₄S₈ in our tests, though most such metals had no gap in HSE06 either.", "r²SCAN+rVV10 can give a metal moments that are too large, or that the real one lacks, and can choose the wrong order."], "values": {"formation_energy_eV_per_atom": -1.596, "energy_above_hull_meV_per_atom": 84, "cohesive_energy_eV_per_atom": 4.27, "band_gap_eV": 0.0, "states_at_fermi_level_per_eV_per_atom": 0.28, "unenhanced_sommerfeld_coefficient_mJ_per_K2_per_mol_of_atoms": 0.66, "density_g_per_cm3": 5.32, "volume_Å3_per_atom": 28.81, "magnetic_order": "ferromagnetic", "kind_of_order_is_decided_in_this_method": true, "net_moment_μB_per_formula_unit": 3.0, "dimensions_of_bonding": 3, "is_polar": false, "nearest_neighbours_Å": {"Mn–Se": 2.3, "Ba–Se": 3.23}, "neighbours": {"Ba1": "9 Se at 3.23 to 3.48 Å", "Ba2": "10 Se at 3.38 to 4.10 Å and 2 Mn at 3.92 and 4.09 Å [1 more Se at 4.29 Å]", "Mn": "4 Se (3 at 2.30 and 1 at 2.36 Å) [MnSe₄ tetrahedron, angles 105 to 120°]", "Se1": "1 Mn at 2.36 Å and 5 Ba at 3.35 to 3.68 Å", "Se2": "1 Mn at 2.30 Å and 4 Ba (1 at 3.23, 1 at 3.26 and 2 at 3.46 Å)", "Se3": "1 Mn at 2.30 Å and 5 Ba (4 at 3.37 to 3.48 and 1 at 4.10 Å)"}, "shortest_distances_of_other_pairs_Å": {"Ba–Mn": 3.78}, "lowest_mixture_of_other_formulas": [{"formula": "Ba2MnSe3", "space_group": "Pnma", "share_of_atoms": 0.686, "formation_energy_eV_per_atom": -1.942, "structure_is_from": "the Materials Project"}, {"formula": "BaSe3", "space_group": "P-42_1m", "share_of_atoms": 0.229, "formation_energy_eV_per_atom": -1.266, "structure_is_from": "the Materials Project"}, {"formula": "MnSe2", "space_group": "P-3m1", "share_of_atoms": 0.086, "formation_energy_eV_per_atom": -0.685, "structure_is_by_analogy": true}], "energy_above_that_mixture_meV_per_atom": 84}, "structure": {"cell": {"a": 9.572, "b": 6.812, "c": 12.369}, "sites": [["Ba", "4c", 0.0346, 0.25, 0.1574], ["Ba", "4c", 0.3604, 0.25, 0.8888], ["Mn", "4c", 0.2662, 0.25, 0.5662], ["Se", "4c", 0.0057, 0.25, 0.8871], ["Se", "4c", 0.2017, 0.25, 0.3867], ["Se", "8d", 0.155, 0.5186, 0.6388]], "relaxed_in": "r²SCAN+rVV10", "before_relaxation": {"source": "a calculated one from the Alexandria database", "space_group": "Pnma", "cell": {"a": 9.666, "b": 6.893, "c": 12.564}, "sites": [["Ba", "4c", 0.0332, 0.25, 0.157], ["Ba", "4c", 0.3635, 0.25, 0.8946], ["Mn", "4c", 0.2648, 0.25, 0.5667], ["Se", "4c", 0.0019, 0.25, 0.8881], ["Se", "4c", 0.2003, 0.25, 0.3895], ["Se", "8d", 0.1569, 0.5175, 0.6393]]}}, "notes_on_the_results": {"notes": ["Through its 9 Se, Ba1 shares faces with 7 Ba, edges with 3 Ba and 3 Mn, and corners with 5 Ba and 3 Mn. Through its 10 Se, Ba2 shares faces with 7 Ba and 1 Mn, edges with 3 Ba and 3 Mn, and corners with 9 Ba and 1 Mn. Through its 4 Se, Mn shares a face with 1 Ba, edges with 6 Ba, and corners with 4 Ba.", "The MnSe₂ in the mixture lies 50 meV per atom below a measured form, which is in space group Pa-3 (COD 1010097)."], "on_the_method": {"known_error": "On compounds with a large volume per atom in our tests, it missed measured formation enthalpies by 0.06 eV per atom and volumes by 1.7% on average. Its competing phases and elements may have used any of our builds. Put on one zero, their energies agreed within 0.13 meV per atom in nine of ten, but about one magnetic run in fifty ended in another state."}}, "run_times": {"relaxation_and_ground_state": ["The learned potential PET-OMat, first guess at the structure, which DFT may not use (28 atoms): 10 s on 4 vCPUs (AMD EPYC).", "r²SCAN+rVV10 single point, 18 runs (spin-polarised): from 21 s (28 atoms, 72 k-points, light settings) to 6.3 min (56 atoms, 70 k-points) on 16 vCPUs, summing to 27 min.", "r²SCAN+rVV10 relaxation, 3 runs (spin-polarised): from 68 s (28 atoms, 48 k-points, 6 steps) to 4.5 min (56 atoms, 24 k-points, 7 steps) on 16 vCPUs (Intel Xeon), summing to 9.8 min.", "r²SCAN+rVV10 single point with band energies, 2 runs (28 atoms, 120 k-points, spin-polarised): 71 s (bands at 16 k-points) and 3.8 min (bands at 87 k-points) on 16 vCPUs (Intel Xeon).", "Together these used 11 vCPU-hours."]}}